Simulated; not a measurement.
{"formula": "LaRuSbO6", "space_group": "P312", "property": "band gap and magnetic moments under pressure", "method": {"name": "r²SCAN, from cells of slightly less and more volume with the shape and atoms relaxed, at 0 K", "program": "dft", "known_error": "In our tests of r²SCAN on nine mostly stiff crystals without moments, the gap's dE/d ln V was on average 1.0 eV from the measured one and its dE/dP 7 meV per GPa, though a soft crystal's error per GPa can be many times that, and those tests say nothing of a magnet's slopes."}, "notes": ["The slopes leave out spin–orbit coupling, which can change them.", "The remaining notes are on the crystal's structure and ground state.", "The magnetic orders were compared without spin–orbit coupling, which is strong on Ru, and can change which is lowest.", "r²SCAN can choose the wrong magnetic order, or give one to a crystal that really has none."], "caution": "Some of these results are doubtful; see the notes after them.", "values": {"gap_slope_with_pressure_meV_per_GPa": -3.0, "gap_slope_with_log_volume_eV": 0.42, "least_direct_gap_slope_with_log_volume_eV": 0.42, "log_moment_slope_with_log_volume": 0.1, "hydrostatic_bulk_modulus_GPa": 139}, "structure": {"cell": {"a": 5.273, "c": 5.182}, "sites": [["La", "1a", 0, 0, 0], ["Ru", "1d", "1/3", "2/3", 0.5], ["Sb", "1f", "2/3", "1/3", 0.5], ["O", "6l", -0.0008, 0.3709, 0.2879]], "relaxed_in": "r²SCAN", "starting_structure": "a calculated one, made by putting other elements into a structure from the Materials Project or the Crystallography Open Database and relaxing it with the learned potential PET-OMat"}, "ground_state": {"method": "r²SCAN", "program": "dft", "energy_above_hull_meV_per_atom": 37, "band_gap_eV": 0.28, "band_gap_with_spin_orbit_eV": 0.21, "magnetic_order": "antiferromagnetic"}, "notes_on_the_results": {"notes": ["With 1% less and more volume (steps of 0.01 in ln V), and the shape and atoms relaxed, in the same magnetic order, the pressure changes by +1.42 and −1.36 GPa, which is a bulk modulus of 139 GPa. Each 1% of volume changes a by 0.20% and c by 0.59%.", "The r²SCAN gap changes by −4 meV when squeezed and by +5 meV when stretched, so dE/d ln V is 0.42 eV and dE/dP is −3.0 meV per GPa.", "The gap stays direct, so the least direct gap has nearly the same slope.", "The integral of the spin density's size, which is 0.23 μB per atom, changes by −0.10% when squeezed and by +0.10% when stretched, so d ln m/d ln V is 0.10.", "Its elastic constants didn't settle whether the structure is mechanically stable, and these results are for it with its symmetry kept.", "A slope of under 1 eV in the volume is within the method's error, so even its sign is unsure.", "The remaining notes are on the crystal's structure and ground state.", "Without a U, the gap in r²SCAN of a compound with moments on an open d shell can be several times too narrow."]}, "run_times": {"this_property": ["r²SCAN relaxation in a fixed cell, 5 runs (18 atoms, 196 k-points, spin-polarised): from 12 s (2 steps) to 25 s (3 steps) on 16 vCPUs (AMD EPYC), summing to 87 s.", "r²SCAN single point with band energies, 3 runs (18 atoms, 196 k-points, spin-polarised): from 17 s (bands at 73 k-points) to 34 s (bands at 76 k-points) on 16 vCPUs (AMD EPYC), summing to 76 s.", "Together these used 43 vCPU-minutes."]}}